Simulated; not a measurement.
{"material": "amorphous SiO₂/largely crystalline HfO₂ with an oxide layer of P, at 10.9×10¹⁴ cations/cm²", "family": "thinner and thicker dipole layers between amorphous silica and largely crystalline hafnia", "design": {"dopant": "P", "codopant": null, "share": 50, "cations": 12}, "added_cations_1e14_per_cm2": {"P": 10.88}, "method": "Learned potentials made this structure. NEP89 quenched the two films, and PET-MAD relaxed them, and then, with every mass set to 25 u, melted the middle of the stack at 5000 K, held it at 3200 K for 4.5 ps, cooled it to 1400 K in 9 ps and then to 100 K, and relaxed it. r²SCAN at 500 eV (PAW, Γ point, dipole correction) then relaxed it for up to 12 steps, towards 0.12 eV/Å. Atoms tagged 0 stayed where the potentials put them, and those tagged 2 moved as one body. The undoped stacks' and crystalline oxides' values were calculated beforehand in the DFT code, with the same PAW files. A threshold shift is the vacuum step of a blank, which is the same stack with a layer of HfO₂, less this stack's. In trials with P alone, at eight cations a cell, no chain of bonds joined the silica to the hafnia in 3 of 16 cells. The shift of such a cell is that of two separate faces with the oxide between them, and not of a bonded gate stack. The blank's layer has as many cations as this one. What HSE06 adds to the blank is taken from a blank with eight. No cell was tested for whether bonds still join the silica to the hafnia.", "check_against_measurements": "At this dose the method failed its check. With La, Al and Y, mean shifts from the blank were 0.37 V off, where predicting no shift gives 0.29, though the three came out in the measured order. From the stack with no layer, which wasn't the check's zero, they were 0.20 V off. The measured values were interpolated or scaled from other doses, and the other elements and quantities are unchecked at this one. No measured shift was compared for P.", "limits": "There is no silicon channel, gate metal or fixed charge, and the layer was put at the interface by hand. The potentials have no explicit long-range electrostatics. PET-MAD's energies favour large dipoles more than r²SCAN's do, so it probably exaggerates differences between layers. The slab's free faces can set its gap. The melt's height is fixed by an assumed volume for each oxide, which the added thickness mostly repeats.", "note": "This is one small glass. Its step scatters from glass to glass by 0.6 to 1.2 V, depending on the layer, so only the mean of many is a prediction. A state's shares are as the DFT code divides it among the atoms, and another division would give other shares.", "zero_of_the_shifts": "The blank only adds HfO₂ to HfO₂, which should shift nothing, yet its vacuum step lies 0.41 ± 0.05 V from that of the stack with no layer, for an unknown cause. So the zero of these shifts is unsure by about that much, and those from the blank were mostly more negative than the measured ones.", "threshold_shift_of_all_cells_V": {"mean": -1.039, "standard_error": 0.156, "cells": 119, "mean_from_the_stack_with_no_layer": -0.634}, "r2SCAN": {"vacuum_step_hafnia_less_silica_eV": 0.088, "slab_gap_eV": 3.817, "highest_filled_state_shares": {"Si": 0.0, "O": 0.95, "Hf": 0.05, "P": 0.0}, "lowest_empty_state_shares": {"Si": 0.1, "O": 0.5, "Hf": 0.33, "P": 0.08}, "threshold_shift_V": -1.811, "largest_force_left_eV_per_angstrom": 1.86, "dopants": {"P": {"effective_coordination_number": 3.83, "oxygen_bond_angstrom": 1.535, "share_of_its_oxygens_on_Si": 0.19, "share_of_its_oxygens_on_Hf": 0.6}}, "Si_O_Si_bridges": 44, "oxygens_on_one_Si": 8, "O_O_bonds": 0}, "structure_from_the_learned_potentials": {"cell_angstrom": [10.5, 10.5, 32.0], "elements": "Si Si O O Si O O Si O Si Si Si O O O O Si Si O O O O Si O O O O O Si O Si O O O O O Si O Si O Si O O O O O O O O O Si O Si Si Si Si O Si O O O O O Si Si O O O O O O Si O O O O O O Hf O O O O O Hf O O Hf O Hf O O Hf O O O Hf Hf O Hf Hf O O Hf O O O O Hf Hf O Hf Hf Hf O O O O Hf O O O O O O O Hf O Hf Hf O O Hf O O O O Hf Hf Hf O Hf O O O O O O O O O P O P O P O O O P O P P P O P O O O P O O O O O O P P O O O O O P O O", "tags": "100111101110010111010010101001011010100111000111111010001110000100111010112212212112222221111121121222211212222121211112221111112122212121211122111111111111111111111111111111111111111111", "positions_angstrom": [[6.774, 4.657, 12.106], [10.06, 7.42, 6.157], [2.42, 7.739, 7.296], [3.452, 8.03, 9.632], [4.302, 2.418, 15.672], [0.981, 3.507, 9.411], [8.389, 5.903, 9.646], [6.4, 3.985, 6.704], [5.698, 10.144, 10.472], [2.81, 1.714, 11.753], [9.167, 1.007, 11.661], [7.18, 6.887, 5.851], [9.618, 8.591, 7.209], [4.175, 0.927, 12.085], [2.889, 2.609, 8.22], [0.6, 9.484, 9.621], [10.276, 3.514, 10.453], [7.866, 4.392, 9.397], [6.654, 5.325, 5.761], [10.181, 4.938, 11.239], [2.307, 5.9, 5.5], [6.117, 7.909, 5.121], [3.872, 4.689, 11.326], [0.992, 3.598, 6.694], [4.279, 4.415, 9.786], [8.722, 7.001, 5.292], [9.662, 7.62, 11.122], [6.251, 1.048, 8.268], [8.091, 9.01, 7.574], [5.18, 4.817, 12.307], [3.432, 8.661, 8.146], [2.145, 0.958, 10.479], [0.482, 9.033, 14.517], [0.709, 1.144, 8.141], [6.875, 3.999, 10.623], [4.889, 4.062, 7.273], [9.066, 6.143, 11.106], [2.571, 5.163, 7.974], [4.986, 8.916, 5.746], [1.597, 8.287, 11.631], [1.586, 0.166, 9.123], [7.264, 3.583, 13.278], [0.806, 8.001, 5.253], [0.138, 6.085, 6.918], [6.625, 2.439, 6.123], [7.484, 9.354, 15.022], [7.913, 1.022, 10.621], [7.836, 5.889, 12.17], [10.274, 2.157, 11.344], [9.022, 3.296, 9.482], [3.053, 7.736, 11.181], [2.778, 10.134, 8.139], [0.189, 8.866, 11.085], [1.266, 2.675, 8.029], [3.678, 4.028, 8.34], [6.469, 0.862, 6.643], [3.119, 6.128, 11.465], [4.971, 10.018, 11.906], [1.16, 7.714, 16.585], [7.447, 4.266, 7.903], [7.717, 10.283, 6.587], [4.834, 8.659, 7.352], [3.55, 8.438, 5.059], [6.908, 0.246, 9.584], [1.484, 5.181, 6.749], [7.299, 7.582, 7.337], [3.013, 3.326, 11.71], [7.824, 9.509, 9.073], [6.02, 9.948, 13.155], [5.354, 0.035, 5.718], [4.092, 8.677, 12.005], [2.321, 7.546, 5.681], [4.55, 0.161, 17.554], [0.899, 3.001, 17.478], [3.598, 4.346, 26.89], [6.043, 7.84, 26.938], [1.846, 5.594, 21.4], [6.363, 6.089, 25.126], [7.48, 0.841, 25.406], [5.776, 5.388, 19.502], [3.642, 6.085, 24.929], [2.41, 9.658, 20.944], [10.042, 1.367, 22.391], [8.896, 9.588, 24.929], [7.48, 4.34, 25.412], [8.85, 7.841, 26.886], [3.597, 0.841, 26.881], [2.231, 7.838, 25.407], [6.038, 0.836, 26.93], [5.319, 3.552, 20.668], [7.788, 0.79, 23.346], [2.508, 4.33, 23.415], [9.339, 10.036, 22.836], [10.226, 9.919, 16.839], [8.844, 0.843, 26.882], [10.087, 4.277, 22.428], [3.396, 9.528, 22.738], [10.144, 6.088, 26.515], [2.32, 7.832, 23.341], [2.231, 4.34, 25.412], [4.896, 9.586, 26.509], [6.362, 2.591, 25.123], [1.116, 9.589, 25.127], [8.166, 9.252, 16.956], [4.637, 7.786, 22.425], [6.042, 4.336, 26.941], [1.124, 5.434, 18.308], [8.89, 2.594, 24.929], [4.894, 6.087, 26.517], [2.228, 0.84, 25.41], [3.641, 2.596, 24.931], [9.216, 6.304, 22.852], [7.483, 7.838, 25.411], [3.239, 6.143, 22.703], [1.112, 6.088, 25.12], [2.616, 0.828, 23.344], [8.58, 9.432, 21.084], [3.668, 6.819, 19.787], [8.461, 2.683, 22.756], [8.848, 4.346, 26.887], [3.644, 9.586, 24.925], [1.111, 2.589, 25.12], [5.007, 5.199, 22.018], [7.764, 3.078, 20.035], [3.626, 2.773, 21.58], [6.538, 8.217, 20.317], [1.429, 3.778, 21.799], [7.442, 7.403, 23.208], [10.143, 9.588, 26.516], [6.177, 6.846, 21.773], [0.793, 7.836, 26.937], [0.787, 0.84, 26.939], [4.893, 2.589, 26.516], [7.765, 4.522, 23.311], [0.791, 4.336, 26.937], [10.048, 8.058, 22.95], [3.6, 7.839, 26.88], [4.492, 1.904, 23.091], [10.142, 2.589, 26.514], [0.758, 0.924, 17.909], [5.124, 1.801, 19.378], [2.274, 7.241, 18.168], [6.367, 9.587, 25.118], [8.89, 6.091, 24.929], [9.91, 10.093, 11.823], [8.56, 1.482, 13.135], [5.01, 0.12, 22.579], [9.286, 1.7, 18.435], [3.02, 3.171, 14.906], [9.439, 4.21, 18.482], [8.34, 2.585, 15.325], [6.201, 8.912, 14.346], [3.843, 5.789, 17.629], [4.892, 9.219, 16.928], [3.671, 4.251, 19.58], [7.222, 2.182, 16.306], [1.929, 1.519, 13.195], [6.232, 8.819, 17.488], [2.058, 9.524, 18.369], [2.325, 1.702, 14.668], [5.922, 2.579, 15.516], [4.271, 5.577, 19.075], [8.511, 2.966, 18.742], [0.133, 8.578, 15.858], [1.013, 7.923, 19.77], [1.438, 9.393, 19.797], [0.82, 3.399, 19.879], [9.819, 3.69, 13.689], [7.297, 0.78, 16.762], [0.589, 4.058, 18.525], [2.647, 1.383, 18.764], [7.385, 3.141, 17.539], [8.466, 6.855, 20.88], [0.368, 0.009, 19.728], [4.125, 2.568, 17.25], [8.549, 8.44, 18.806], [8.074, 8.254, 20.24], [4.084, 1.452, 18.364], [3.796, 8.271, 17.149], [1.315, 1.275, 15.666], [6.252, 2.644, 22.204], [3.732, 1.014, 15.0], [5.049, 9.466, 15.393], [8.598, 2.914, 13.759], [5.977, 7.516, 14.006], [9.271, 7.85, 16.094]]}, "structure_after_r2SCAN": {"cell_angstrom": [10.5, 10.5, 32.0], "elements": "Si Si O O Si O O Si O Si Si Si O O O O Si Si O O O O Si O O O O O Si O Si O O O O O Si O Si O Si O O O O O O O O O Si O Si Si Si Si O Si O O O O O Si Si O O O O O O Si O O O O O O Hf O O O O O Hf O O Hf O Hf O O Hf O O O Hf Hf O Hf Hf O O Hf O O O O Hf Hf O Hf Hf Hf O O O O Hf O O O O O O O Hf O Hf Hf O O Hf O O O O Hf Hf Hf O Hf O O O O O O O O O P O P O P O O O P O P P P O P O O O P O O O O O O P P O O O O O P O O", "tags": "100111101110010111010010101001011010100111000111111010001110000100111010112212212112222221111121121222211212222121211112221111112122212121211122111111111111111111111111111111111111111111", "positions_angstrom": [[6.764, 4.557, 12.131], [10.06, 7.42, 6.157], [2.42, 7.739, 7.296], [3.466, 7.998, 9.612], [4.124, 1.944, 15.572], [0.978, 3.503, 9.413], [8.36, 5.866, 9.672], [6.4, 3.985, 6.704], [5.666, 10.153, 10.432], [2.788, 1.751, 11.689], [9.159, 0.977, 11.655], [7.18, 6.887, 5.851], [9.618, 8.591, 7.209], [4.214, 1.074, 12.032], [2.889, 2.609, 8.22], [0.591, 9.468, 9.616], [10.266, 3.502, 10.45], [7.854, 4.357, 9.406], [6.654, 5.325, 5.761], [10.162, 4.911, 11.259], [2.307, 5.9, 5.5], [6.117, 7.909, 5.121], [3.87, 4.679, 11.334], [0.992, 3.598, 6.694], [4.274, 4.4, 9.789], [8.722, 7.001, 5.292], [9.566, 7.61, 11.093], [6.251, 1.048, 8.268], [8.091, 9.01, 7.574], [5.167, 4.666, 12.319], [3.432, 8.661, 8.146], [2.156, 0.961, 10.428], [0.031, 8.338, 14.188], [0.709, 1.144, 8.141], [6.881, 3.93, 10.63], [4.889, 4.062, 7.273], [9.03, 6.108, 11.136], [2.571, 5.163, 7.974], [4.986, 8.916, 5.746], [1.514, 8.139, 11.564], [1.571, 0.151, 9.112], [7.247, 3.467, 13.286], [0.806, 8.001, 5.253], [0.138, 6.085, 6.918], [6.625, 2.439, 6.123], [7.234, 8.74, 14.8], [7.907, 1.007, 10.612], [7.832, 5.781, 12.206], [10.234, 2.153, 11.346], [9.03, 3.281, 9.454], [3.028, 7.745, 11.16], [2.778, 10.134, 8.139], [0.142, 8.812, 11.066], [1.266, 2.675, 8.029], [3.678, 4.028, 8.34], [6.469, 0.862, 6.643], [3.21, 6.157, 11.479], [4.903, 10.106, 11.852], [0.877, 7.321, 16.338], [7.447, 4.266, 7.903], [7.717, 10.283, 6.587], [4.834, 8.659, 7.352], [3.55, 8.438, 5.059], [6.9, 0.242, 9.58], [1.484, 5.181, 6.749], [7.299, 7.582, 7.337], [2.914, 3.369, 11.689], [7.818, 9.507, 9.067], [5.93, 9.904, 13.098], [5.354, 0.035, 5.718], [3.869, 8.893, 11.938], [2.321, 7.546, 5.681], [4.268, -0.586, 17.268], [0.251, 2.546, 17.095], [2.714, 3.477, 26.768], [5.16, 6.971, 26.816], [1.178, 4.833, 21.2], [5.479, 5.219, 25.004], [6.596, -0.029, 25.284], [5.201, 4.514, 19.411], [2.758, 5.216, 24.808], [1.513, 8.9, 20.943], [9.22, 0.515, 22.275], [8.013, 8.719, 24.807], [6.597, 3.47, 25.29], [7.967, 6.972, 26.764], [2.713, -0.028, 26.759], [1.348, 6.968, 25.285], [5.154, -0.033, 26.809], [4.435, 2.731, 20.598], [6.951, -0.081, 23.201], [1.608, 3.498, 23.269], [8.529, 9.189, 22.741], [9.843, 9.407, 16.42], [7.961, -0.027, 26.76], [9.266, 3.534, 22.126], [2.569, 8.676, 22.656], [9.261, 5.219, 26.393], [1.492, 6.975, 23.229], [1.348, 3.47, 25.29], [4.013, 8.717, 26.387], [5.478, 1.721, 25.001], [0.233, 8.72, 25.006], [7.824, 8.611, 16.768], [3.762, 6.99, 22.151], [5.158, 3.466, 26.819], [0.631, 4.851, 18.093], [8.007, 1.724, 24.807], [4.01, 5.218, 26.395], [1.344, -0.029, 25.288], [2.758, 1.727, 24.809], [8.273, 5.425, 22.676], [6.599, 6.969, 25.289], [2.458, 5.315, 22.622], [0.229, 5.219, 24.998], [1.774, -0.002, 23.222], [7.906, 8.664, 20.919], [3.231, 6.014, 19.546], [7.595, 1.804, 22.576], [7.965, 3.477, 26.765], [2.761, 8.717, 24.803], [0.228, 1.72, 24.998], [4.199, 4.398, 21.843], [7.359, 2.252, 19.994], [2.756, 2.007, 21.425], [5.886, 7.522, 19.97], [0.625, 3.056, 21.585], [6.456, 6.411, 22.893], [9.26, 8.718, 26.394], [5.265, 6.104, 21.332], [-0.09, 6.967, 26.815], [-0.096, -0.029, 26.817], [4.01, 1.72, 26.394], [6.966, 3.586, 23.198], [-0.092, 3.467, 26.816], [9.102, 7.165, 22.888], [2.717, 6.97, 26.758], [3.584, 1.072, 22.973], [9.259, 1.72, 26.392], [0.192, 0.5, 17.464], [4.335, 0.819, 19.417], [1.95, 6.613, 17.908], [5.484, 8.718, 24.996], [8.007, 5.221, 24.807], [9.923, 10.074, 11.803], [8.537, 1.366, 13.136], [4.168, -0.691, 22.507], [8.829, 1.09, 18.236], [2.825, 2.803, 14.973], [8.91, 3.616, 18.425], [8.127, 2.319, 15.351], [5.977, 8.591, 13.998], [3.49, 5.051, 17.345], [4.551, 8.511, 16.547], [3.048, 3.45, 19.205], [6.946, 1.702, 16.137], [1.829, 1.405, 13.022], [5.892, 8.077, 17.082], [2.249, 8.536, 18.595], [2.104, 1.416, 14.523], [5.709, 2.173, 15.265], [3.757, 4.751, 18.807], [8.048, 2.321, 18.676], [-0.236, 7.991, 15.563], [0.448, 7.254, 19.312], [1.043, 8.637, 19.548], [0.39, 2.681, 19.541], [9.778, 3.498, 13.883], [7.028, 0.256, 16.388], [0.066, 3.491, 18.285], [2.152, 0.622, 17.905], [6.908, 2.497, 17.491], [7.762, 6.103, 20.61], [0.131, -0.687, 19.111], [4.173, 1.863, 17.162], [8.009, 7.803, 18.623], [7.427, 7.513, 20.022], [3.675, 0.636, 18.066], [3.456, 7.55, 16.675], [0.971, 0.873, 15.308], [5.404, 1.771, 22.04], [3.454, 0.612, 14.834], [4.757, 8.915, 15.043], [8.528, 2.765, 13.843], [5.742, 7.359, 13.274], [8.964, 7.235, 15.94]]}, "run_times": ["melt and quench of 2 cells with the learned potential PET-MAD, 64 runs (186 atoms): 3,452 to 8,199 s each on 4 vCPUs (AMD EPYC, Intel Xeon).", "r²SCAN relaxation, 126 runs (186 atoms): 158 to 898 s each on 16 vCPUs (AMD EPYC, Intel Xeon).", "HSE06 single point, 4 runs (186 atoms): 742 to 1,096 s each on 16 vCPUs (AMD EPYC)."]}